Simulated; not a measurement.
{"series": "Guests put into the same voids of amorphous Ta₄N₅, in which only the guest changes", "guest": "Rh", "host": "amorphous Ta₄N₅", "what": "One extra Rh atom, put in turn into each cell's roomiest void and the roomiest that lies 4.5 Å or more from that, and the lowest way that was found out of the place in which it comes to rest. That can be the site of a host atom, which it has pushed away. These are single hops, often uphill or with neighbours moving too, and not a path across the film.", "method": "Plane-wave PAW DFT in our DFT code, in neutral cells at the host's own lattice, with a Gaussian smearing of 0.1 eV and no vibrational terms. r²SCAN relaxed the atoms to about 0.025 eV/Å, and ran climbing-image elastic bands to 0.06, at the one k-point (¼, ¼, ¼) and without the program's default test that a top has only one unstable direction. Its energies are single points with a search for lower electronic states, on a shifted 2×2×2 mesh, with a smooth cutoff centred on 510 eV, and are extrapolated to no smearing. PBEsol and RPBE have the same structures, scaled to the host's volume in that functional, with no relaxation or search of their own, so a very low barrier can come out negative. They start from r²SCAN's state, or for a foreign guest from V to Ni afresh, with a moment on it.", "search": "The learned potential PET-MAD-S 1.6 let the guest fall, up to six times, to any lower state that it found within 2 Å or behind a barrier under 0.3 eV. It then pulled it in up to 16 directions until it rested in a well 2 Å or more away, and relaxed up to six of those paths. r²SCAN ran up to four of the lowest. From r²SCAN's start, another learned potential then made bands to up to 32 points around the guest, and r²SCAN ran up to three of the lowest. Where r²SCAN met a lower start, both searches proposed again from there, for up to six rounds in all. r²SCAN's lowest band from the last start that moves the guest 1.8 Å or more is given, with any that ends in a well preferred.", "definitions": "The solution energy is the cell's with the guest, less the host's and that of an atom of the guest's element. Where the host relaxed to a lower state once the guest was taken out, that state is the reference (host_settled_by_eV). The barrier is the path's top over its start, and the top over the element is the sum of those two. Any settling of the glass along the path counts in its top and end. Where the guest's resting place includes the chief moves of a still lower state, which the same cell reached once a guest was taken out in another run, that one is the reference (host_settled_in_another_run_by_eV). An element's reference is its crystal, relaxed in each functional: face-centred cubic Rh. A rate is (kT/h) exp(−barrier/kT), with that prefactor assumed, for a guest that is already at the start. It ignores the hop back, and so is no rate of diffusion. Neighbours lie within 0.45 Å of the sum of the two covalent radii. Charges and volumes are Bader's, and are null where the program warned of unstable basins at or beside the guest, and for Be, whose charges proved erratic. Moments are Hirshfeld's, and in a host that is otherwise no magnet a small one on the cell alone may be an artefact. atoms_near lists those within 3.6 Å of the guest, by their x, y and z from it in Å. band is at the one k-point, and gives each image's distance of the guest from its start in Å, and its energy in eV. Of the other bands, an unfinished one was usually stopped as too high, so its top is no saddle, and one to no well ends under 0.05 eV below its top. band's_warnings are the program's own codes. estimated_change_at_a_relaxed_volume_eV comes from the pressures and the bulk modulus, and isn't included in any value.", "lab_check": "This missed its check. It rests on three loose measurements of Cu's activation energy, with a mark of 25% on average. The last probably includes the energy of solution, and our mean top over the element is 58% under it. We found no value that we could use for amorphous Ta–N, Ta–Si–N, Ti–Si–N, W–N or a carbide. In 32 scored cases in metallic glasses the same barrier was on average 53% off, and too low in all. So these single hops' barriers and rates shouldn't be taken for those of long-range diffusion. No solution energy was checked.", "known_errors": "Sites differ, so in nitrides and carbides a case's mean solution energy has a standard error of about 0.24 eV (34% of its typical size), and its mean barrier one of 0.23 eV (18%). In other hosts those are 0.16 eV (26%) and 0.18 eV (16%). A missed path leaves a barrier too high, and a missed site leaves a solution energy too high and usually its barrier too low. A settling of the glass that no run exposed counts as binding, and leaves a solution energy too low. The later rounds of the search lowered the first round's top by over 0.1 eV in 161 of 791 voids. In 5% of hops the motion across the top is chiefly the host's, so the barrier of the guest's own step may differ. In 15 cases, a search twice as hard from another seed moved 90 solution energies by a mean of 0.24 eV (31% of their mean size): 22 down and 14 up by over 0.1 eV, and at worst by 2.0. It moved 88 barriers by a mean of 0.29 eV (22% of their mean size): 22 down and 24 up by over 0.1 eV, and at worst by 2.5. It moved those 15 cases' mean barriers by a mean of 0.16 eV (12% of their mean size). Going from the one k-point to the mesh moved 1309 barriers of voids and vacancies by a mean of 0.05 eV (5% of their mean size), and a 3×3×3 mesh then moved 16 voids' barriers by a mean of 0.02 eV (1% of their mean size). VASP's r²SCAN, on the same structures, differed from 23 barriers by a mean of 0.005 eV (0.5% of their mean size). The test of a top's order left 13 voids' barriers unchanged, 12 of them in metallic glasses. Three more, in trial cells of nitrides, gave no comparison, as the repeat found a lower start. No larger cell was tried.", "the_host": {"cells": "3 periodic cells with no surface, chosen from four or five for a low energy and no strong Bragg peak, though so small a cell can be partly ordered or demixed. Learned potentials quenched them from the melt (NEP89, under 1 GPa, at about 600 K/ps), with springs to keep hot anions from pairing. The learned PET-MAD-S 1.6 annealed each briefly and kept whichever of 330 or more local disturbances, swaps of unlike atoms among them, lowered it, and r²SCAN relaxed it to about zero stress. Such a glass can still settle further, and a deposited film can be more porous, less pure or crystalline.", "atoms_in_a_cell": {"N": 65, "Ta": 52}, "in_r²SCAN_without_spin": {"density_g_cm3": 12.26, "one_cell's_rough_bulk_modulus_GPa": 240, "states_at_the_Fermi_level_per_eV_and_atom": 0.22, "mean_Bader_charges_e": {"N": -1.66, "Ta": 2.08}}}, "over_the_voids": {"solution_energy_eV": {"count": 6, "mean": {"r²SCAN": 0.31, "PBEsol": 0.17, "RPBE": 0.44}, "r²SCAN's_range": [-0.74, 1.1], "r²SCAN's_standard_error": 0.25, "methods'_agreement_beyond_0.05_eV": {"on_each_member's_sign": {"agree": 4, "disagree": 1, "too_close_to_tell": 1}, "on_each_pair's_order": {"agree": 11, "disagree": 3, "too_close_to_tell": 1}}}, "barrier_eV": {"count": 6, "mean": {"r²SCAN": 1.29, "PBEsol": 1.25, "RPBE": 1.18}, "r²SCAN's_range": [0.53, 2.42], "r²SCAN's_standard_error": 0.3, "methods'_agreement_beyond_0.05_eV": {"on_each_member's_sign": {"agree": 6, "disagree": 0}, "on_each_pair's_order": {"agree": 14, "disagree": 1}}}, "top_over_the_element_eV": {"count": 6, "mean": {"r²SCAN": 1.6, "PBEsol": 1.42, "RPBE": 1.62}, "r²SCAN's_range": [1.16, 2.14], "r²SCAN's_standard_error": 0.15, "methods'_agreement_beyond_0.05_eV": {"on_each_member's_sign": {"agree": 6, "disagree": 0}, "on_each_pair's_order": {"agree": 11, "disagree": 2, "too_close_to_tell": 2}}}}, "voids": [{"cell": 1, "solution_energy_eV": {"r²SCAN": 0.19, "PBEsol": 0.03, "RPBE": 0.4}, "barrier_eV": {"r²SCAN": 1.27, "PBEsol": 1.19, "RPBE": 1.13}, "top_over_the_element_eV": {"r²SCAN": 1.46, "PBEsol": 1.22, "RPBE": 1.52}, "end_over_start_eV": {"r²SCAN": 0.93, "PBEsol": 1.02, "RPBE": 0.76}, "log10_of_the_hop's_rate_per_s": {"100 °C": {"r²SCAN": -4.2, "PBEsol": -3.2, "RPBE": -2.3, "spread": 1.9}, "400 °C": {"r²SCAN": 3.6, "PBEsol": 4.2, "RPBE": 4.7, "spread": 1.1}}, "in_r²SCAN": {"start's_distance_from_the_void_Å": 2.8, "at_the_start": {"neighbours": {"N": {"count": 3, "shortest_Å": 2.04, "mean_Å": 2.13}, "Ta": {"count": 7, "shortest_Å": 2.59, "mean_Å": 2.82}}, "charge_e": -0.23, "volume_Å³": 16.4, "moment_μB": 0.0, "atoms_near": "N 0.57 -1.95 -0.22; N -1.55 1.36 -0.13; N 0.16 0.49 2.24; Ta 0.68 -1.46 2.03; Ta 0.30 -1.23 -2.27; Ta -2.36 -0.09 -1.34; Ta -0.70 2.27 1.45; N 1.21 2.56 0.40; Ta 2.08 1.12 1.72; N -2.75 -0.99 0.55; Ta 2.30 1.62 -1.11; Ta 2.57 -1.71 -0.32; N -1.05 0.31 -2.96; N -1.58 -2.15 -1.77; N 1.58 0.51 -2.78; N 2.61 -0.96 1.67; Ta -1.04 -3.43 -0.22"}, "host_atoms_displaced_over_1_Å_at_the_start": {}, "rise_in_the_cell's_pressure_on_insertion_GPa": 0.96, "estimated_change_at_a_relaxed_volume_eV": {"solution_energy": -0.02, "barrier": -0.02}, "at_the_top": {"neighbours": {"N": {"count": 3, "shortest_Å": 2.08, "mean_Å": 2.14}, "Ta": {"count": 8, "shortest_Å": 2.57, "mean_Å": 3.08}}, "charge_e": -0.1, "volume_Å³": 17.7, "moment_μB": 0.0, "atoms_near": "N -1.68 0.32 1.18; N -0.54 -0.83 -1.83; N 1.16 1.32 1.45; Ta 2.48 0.69 -0.03; Ta -2.38 -1.21 0.00; Ta 0.27 -2.56 -1.01; N 2.23 -0.11 -2.01; Ta -0.69 1.18 2.69; Ta 0.50 0.55 -3.09; N 0.56 -2.96 1.05; N -1.30 2.97 0.29; N 1.92 2.59 -0.87; N -0.52 2.20 -2.48; N 0.11 -0.64 3.31; Ta -2.25 1.00 -2.33; N -3.40 0.54 -0.76; Ta 0.58 3.42 0.65; Ta 2.07 0.07 2.89; N -1.66 -3.14 -0.46; Ta -2.94 1.96 0.63"}, "moving_most_across_the_top": "the guest", "at_the_end": {"neighbours": {"N": {"count": 2, "shortest_Å": 2.05, "mean_Å": 2.08}, "Ta": {"count": 8, "shortest_Å": 2.49, "mean_Å": 3.02}}, "charge_e": -0.33, "volume_Å³": 18.2, "moment_μB": 0.0}, "jump_Å": 2.14, "neighbours_left_behind": 5, "other_atoms_that_moved_over_1_Å": ["N 1.3"], "band": [[0.0, 0.0], [0.1, 0.04], [0.5, 0.24], [1.0, 0.96], [1.6, 1.18], [2.0, 1.1], [2.1, 0.87]], "other_bands'_tops_eV": ["1.18", "2.33 (unfinished)", "3.04 (unfinished)"], "moved_with_spin": false, "rise_in_the_cell's_pressure_from_start_to_top_GPa": 0.45}}, {"cell": 1, "solution_energy_eV": {"r²SCAN": 0.76, "PBEsol": 0.94, "RPBE": 0.89}, "barrier_eV": {"r²SCAN": 0.53, "PBEsol": 0.56, "RPBE": 0.52}, "top_over_the_element_eV": {"r²SCAN": 1.28, "PBEsol": 1.51, "RPBE": 1.41}, "end_over_start_eV": {"r²SCAN": 0.0, "PBEsol": 0.06, "RPBE": 0.11}, "log10_of_the_hop's_rate_per_s": {"100 °C": {"r²SCAN": 5.8, "PBEsol": 5.3, "RPBE": 5.9, "spread": 0.6}, "400 °C": {"r²SCAN": 9.2, "PBEsol": 8.9, "RPBE": 9.3, "spread": 0.4}}, "in_r²SCAN": {"start's_distance_from_the_void_Å": 1.4, "at_the_start": {"neighbours": {"N": {"count": 2, "shortest_Å": 2.0, "mean_Å": 2.03}, "Ta": {"count": 7, "shortest_Å": 2.58, "mean_Å": 2.92}}, "charge_e": -0.27, "volume_Å³": 18.4, "moment_μB": 0.0, "atoms_near": "N 1.21 -1.05 1.19; N -0.75 1.88 -0.43; Ta -2.35 0.86 0.63; Ta 1.06 -2.40 -0.43; N 0.72 1.50 2.19; Ta -0.18 -0.32 2.73; N 2.19 1.66 -0.23; Ta 0.76 2.73 0.68; Ta 2.61 0.57 1.65; Ta -2.17 -2.17 0.74; N 0.69 -1.97 -2.41; Ta -1.17 1.69 -2.46; N -0.44 -3.20 0.79; N -2.43 -2.03 -1.24; N 2.89 -1.12 -1.50; N -2.07 -0.11 -2.82; N -1.95 1.06 2.71"}, "host_atoms_displaced_over_1_Å_at_the_start": {"N": 1}, "rise_in_the_cell's_pressure_on_insertion_GPa": 3.08, "estimated_change_at_a_relaxed_volume_eV": {"solution_energy": -0.17, "barrier": 0.03}, "at_the_top": {"neighbours": {"N": {"count": 3, "shortest_Å": 2.14, "mean_Å": 2.3}, "Ta": {"count": 8, "shortest_Å": 2.58, "mean_Å": 3.08}}, "charge_e": -0.16, "volume_Å³": 18.1, "moment_μB": 0.0, "atoms_near": "N -0.75 1.97 0.35; N 1.17 -0.90 1.85; N 0.68 -1.70 -1.58; Ta 1.02 -2.34 0.37; Ta -1.19 1.75 -1.68; Ta -2.26 0.96 1.37; N 2.20 1.79 0.51; Ta -1.20 -1.79 -2.04; N -2.18 0.01 -2.10; N -2.45 -1.93 -0.48; N 2.97 -1.01 -0.75; Ta 0.77 2.85 1.39; N 0.66 1.55 2.84; N 0.81 2.34 -2.20; Ta -2.21 -2.07 1.50; Ta -0.14 -0.25 3.37; N -0.47 -3.10 1.56; N -3.06 1.69 -0.46; Ta 2.59 0.66 2.37"}, "moving_most_across_the_top": "the guest", "at_the_end": {"neighbours": {"N": {"count": 3, "shortest_Å": 2.14, "mean_Å": 2.3}, "Ta": {"count": 6, "shortest_Å": 2.55, "mean_Å": 2.84}}, "charge_e": -0.17, "volume_Å³": 17.7, "moment_μB": 0.0}, "jump_Å": 2.22, "neighbours_left_behind": 7, "other_atoms_that_moved_over_1_Å": [], "band": [[0.0, 0.0], [0.3, 0.19], [0.8, 0.54], [1.1, 0.44], [1.6, 0.36], [2.0, 0.11], [2.2, -0.07]], "other_bands'_tops_eV": ["0.54", "0.54", "1.85 (unfinished)"], "moved_with_spin": false, "rise_in_the_cell's_pressure_from_start_to_top_GPa": -0.28}}, {"cell": 2, "solution_energy_eV": {"r²SCAN": 0.32, "PBEsol": -0.14, "RPBE": 0.36}, "barrier_eV": {"r²SCAN": 0.84, "PBEsol": 0.99, "RPBE": 0.85}, "top_over_the_element_eV": {"r²SCAN": 1.16, "PBEsol": 0.85, "RPBE": 1.21}, "end_over_start_eV": {"r²SCAN": 0.78, "PBEsol": 0.96, "RPBE": 0.78}, "log10_of_the_hop's_rate_per_s": {"100 °C": {"r²SCAN": 1.6, "PBEsol": -0.5, "RPBE": 1.3, "spread": 2.1}, "400 °C": {"r²SCAN": 6.9, "PBEsol": 5.7, "RPBE": 6.7, "spread": 1.2}}, "host_settled_in_another_run_by_eV": {"r²SCAN": 0.79}, "in_r²SCAN": {"start's_distance_from_the_void_Å": 0.6, "at_the_start": {"neighbours": {"N": {"count": 3, "shortest_Å": 2.28, "mean_Å": 2.42}, "Ta": {"count": 8, "shortest_Å": 2.62, "mean_Å": 2.93}}, "charge_e": -0.52, "volume_Å³": 18.4, "moment_μB": 0.0, "atoms_near": "N 0.85 1.94 0.85; N -0.43 -0.96 -2.21; N -2.29 0.93 -0.59; Ta 1.92 -0.92 -1.53; Ta -1.12 2.47 0.16; Ta 0.12 0.94 2.57; Ta -0.50 -2.66 -0.82; Ta 1.78 2.05 -1.00; N -0.19 -2.66 1.26; N -2.36 -1.91 -0.04; Ta 1.84 -1.99 1.46; N -1.72 0.16 2.69; N 1.62 0.85 -2.64; Ta -1.89 -1.72 1.99; N 1.57 -0.46 2.84; Ta -2.04 0.50 -2.63; N -0.04 3.06 -1.46; N 3.21 -1.52 -0.09"}, "host_atoms_displaced_over_1_Å_at_the_start": {"Ta": 1}, "rise_in_the_cell's_pressure_on_insertion_GPa": 0.69, "estimated_change_at_a_relaxed_volume_eV": {"solution_energy": 0.0, "barrier": -0.01}, "at_the_top": {"neighbours": {"N": {"count": 2, "shortest_Å": 2.13, "mean_Å": 2.25}, "Ta": {"count": 8, "shortest_Å": 2.48, "mean_Å": 2.98}}, "charge_e": -0.65, "volume_Å³": 19.9, "moment_μB": 0.0, "atoms_near": "N -0.22 2.09 0.32; N 0.31 -0.59 2.28; Ta 0.79 -1.13 -2.06; Ta -1.16 1.02 2.07; Ta 0.82 -2.30 0.95; Ta 0.78 1.92 -1.65; N 2.30 -1.81 -0.80; N 2.30 2.06 -0.15; N -1.32 -2.75 0.77; Ta -2.20 2.30 -0.32; N 0.55 0.63 -3.18; Ta 3.18 0.27 -0.97; N -1.61 -1.15 -2.78; Ta -1.64 -2.78 -1.28; Ta 1.19 2.89 1.54; N 3.37 -0.11 1.03"}, "moving_most_across_the_top": "the guest", "at_the_end": {"neighbours": {"N": {"count": 2, "shortest_Å": 2.14, "mean_Å": 2.19}, "Ta": {"count": 8, "shortest_Å": 2.51, "mean_Å": 2.9}}, "charge_e": -0.61, "volume_Å³": 19.1, "moment_μB": 0.0}, "jump_Å": 1.82, "neighbours_left_behind": 5, "other_atoms_that_moved_over_1_Å": [], "band": [[0.0, 0.0], [0.1, 0.07], [0.3, 0.29], [0.6, 0.59], [1.0, 0.8], [1.2, 0.94], [1.5, 0.88], [1.8, 0.85]], "other_bands'_tops_eV": ["2.24", "1.02 (to no well)", "2.25 (unfinished)", "2.77 (unfinished)"], "moved_with_spin": false, "rise_in_the_cell's_pressure_from_start_to_top_GPa": 0.54}}, {"cell": 2, "doubts": ["Some of these results are doubtful; see the notes after them."], "solution_energy_eV": {"PBEsol": 0.18, "RPBE": 0.36}, "barrier_eV": {"r²SCAN": 1.91, "PBEsol": 2.02, "RPBE": 1.79}, "top_over_the_element_eV": {"r²SCAN": 2.14, "PBEsol": 2.2, "RPBE": 2.15}, "end_over_start_eV": {"r²SCAN": -0.05, "PBEsol": -0.23, "RPBE": -0.1}, "log10_of_the_hop's_rate_per_s": {"100 °C": {"r²SCAN": -12.9, "PBEsol": -14.4, "RPBE": -11.3, "spread": 3.1}, "400 °C": {"r²SCAN": -1.1, "PBEsol": -2.0, "RPBE": -0.3, "spread": 1.7}}, "host_settled_by_eV": {"r²SCAN": 0.31}, "in_r²SCAN": {"start's_distance_from_the_void_Å": 0.4, "at_the_start": {"neighbours": {"N": {"count": 2, "shortest_Å": 2.3, "mean_Å": 2.32}, "Ta": {"count": 7, "shortest_Å": 2.5, "mean_Å": 2.74}}, "charge_e": -0.78, "volume_Å³": 18.3, "moment_μB": 0.0, "atoms_near": "N 0.60 -1.94 -1.07; N -2.14 -0.15 -0.92; Ta 0.44 2.37 -0.65; Ta -2.20 -0.72 1.15; Ta 1.71 0.61 1.86; N 1.02 -1.50 1.93; Ta 2.20 -1.74 0.17; Ta 1.18 -0.32 -2.55; Ta -1.44 -1.97 -1.55; Ta -2.35 1.78 -0.34; N 2.76 -0.20 -1.22; N 2.06 2.20 0.56; N -0.85 -0.67 -3.11; N 1.37 1.93 -2.40; N -1.11 3.12 0.81; N -2.05 -2.69 0.76; N -1.29 2.50 -2.04; N -2.91 1.27 1.58; N 0.46 0.76 3.45"}, "host_atoms_displaced_over_1_Å_at_the_start": {"N": 1, "Ta": 1}, "rise_in_the_cell's_pressure_on_insertion_GPa": 1.4, "estimated_change_at_a_relaxed_volume_eV": {"solution_energy": -0.07, "barrier": -0.06}, "at_the_top": {"neighbours": {"N": {"count": 1, "shortest_Å": 2.35, "mean_Å": 2.35}, "Ta": {"count": 5, "shortest_Å": 2.45, "mean_Å": 2.7}}, "charge_e": -0.5, "volume_Å³": 18.9, "moment_μB": 0.0, "atoms_near": "N -0.87 2.19 -0.05; Ta 2.18 -0.15 1.11; Ta 0.61 1.73 -1.69; Ta -1.98 -1.50 0.22; N 2.23 1.30 -0.42; N 0.72 -0.09 2.61; Ta -2.23 0.99 -1.31; N 1.25 -2.26 1.03; N -1.97 -0.97 -1.82; N -2.83 0.48 0.64; Ta -0.18 -1.95 2.66; N 0.82 -2.78 -1.96; N -1.09 1.64 -2.98"}, "moving_most_across_the_top": "the guest", "at_the_end": {"neighbours": {"N": {"count": 3, "shortest_Å": 2.13, "mean_Å": 2.21}, "Ta": {"count": 8, "shortest_Å": 2.57, "mean_Å": 2.87}}, "charge_e": -0.48, "volume_Å³": 18.3, "moment_μB": 0.0}, "jump_Å": 2.31, "neighbours_left_behind": 5, "other_atoms_that_moved_over_1_Å": [], "band": [[0.0, 0.0], [0.2, 0.08], [0.4, 0.35], [0.6, 0.78], [0.9, 1.59], [1.2, 1.87], [1.6, 1.43], [1.9, 0.56], [2.2, 0.07], [2.3, -0.03]], "band_ended_unconverged_with_forces_eV_Å": {"at_its_top": 0.025, "largest": 0.198}, "other_bands'_tops_eV": ["1.87", "1.87", "2.65 (unfinished)", "2.96 (unfinished)"], "proposed_paths_that_gave_no_band": 1, "moved_with_spin": false, "rise_in_the_cell's_pressure_from_start_to_top_GPa": 0.68}, "notes_on_the_results": {"doubts": ["The host settled by 0.3 eV around this guest, so its cell is no longer quite the one that other guests met."]}}, {"cell": 3, "solution_energy_eV": {"r²SCAN": -0.74, "PBEsol": -0.73, "RPBE": -0.43}, "barrier_eV": {"r²SCAN": 2.42, "PBEsol": 1.95, "RPBE": 2.03}, "top_over_the_element_eV": {"r²SCAN": 1.68, "PBEsol": 1.22, "RPBE": 1.6}, "end_over_start_eV": {"r²SCAN": 2.08, "PBEsol": 1.51, "RPBE": 1.71}, "log10_of_the_hop's_rate_per_s": {"100 °C": {"r²SCAN": -19.7, "PBEsol": -13.5, "RPBE": -14.5, "spread": 6.2}, "400 °C": {"r²SCAN": -4.9, "PBEsol": -1.5, "RPBE": -2.1, "spread": 3.4}}, "in_r²SCAN": {"start's_distance_from_the_void_Å": 1.5, "at_the_start": {"neighbours": {"N": {"count": 1, "shortest_Å": 2.39, "mean_Å": 2.39}, "Ta": {"count": 9, "shortest_Å": 2.58, "mean_Å": 2.98}}, "charge_e": -1.0, "volume_Å³": 21.5, "moment_μB": 0.0, "atoms_near": "N 0.92 0.86 -2.03; Ta 0.55 2.08 1.41; Ta -1.22 -2.15 1.23; Ta 1.38 -2.44 0.15; Ta 2.68 0.48 -0.95; Ta 1.09 -0.53 2.69; Ta -2.84 0.92 -0.48; Ta -1.90 0.74 2.23; N -2.79 -0.73 0.97; N 2.08 2.26 0.00; N -2.29 0.05 -2.09; N -0.46 -3.29 -0.37; N -0.19 1.06 3.19; N 2.97 -1.43 -0.69; N 0.71 -2.51 2.15; Ta -0.74 0.63 -3.26; Ta 0.76 3.00 -1.44; N -0.42 3.53 0.20"}, "host_atoms_displaced_over_1_Å_at_the_start": {"N": 1}, "rise_in_the_cell's_pressure_on_insertion_GPa": 0.54, "estimated_change_at_a_relaxed_volume_eV": {"solution_energy": 0.0, "barrier": -0.06}, "at_the_top": {"neighbours": {"N": {"count": 2, "shortest_Å": 2.17, "mean_Å": 2.21}, "Ta": {"count": 8, "shortest_Å": 2.57, "mean_Å": 3.06}}, "charge_e": -0.39, "volume_Å³": 20.4, "moment_μB": 0.0, "atoms_near": "N 0.64 1.98 -0.58; N -0.96 -1.34 -1.55; Ta 1.09 -1.75 1.53; N -2.39 0.93 -0.43; Ta 2.30 1.29 0.58; Ta -1.14 1.90 -1.72; N -1.03 -2.48 1.24; N 2.74 -0.59 1.06; Ta -0.26 -2.95 -0.72; Ta 0.43 -0.80 -2.94; N 1.84 -2.80 -0.39; Ta -1.47 -1.24 2.78; Ta 1.72 1.75 -2.33; Ta -2.97 -0.57 -1.82"}, "moving_most_across_the_top": "the guest", "at_the_end": {"neighbours": {"N": {"count": 2, "shortest_Å": 2.04, "mean_Å": 2.06}, "Ta": {"count": 7, "shortest_Å": 2.6, "mean_Å": 2.89}}, "charge_e": -0.36, "volume_Å³": 19.2, "moment_μB": 0.0}, "jump_Å": 2.49, "neighbours_left_behind": 6, "other_atoms_that_moved_over_1_Å": [], "band": [[0.0, 0.0], [0.1, 0.16], [0.1, 0.47], [0.7, 1.32], [1.3, 2.01], [1.8, 2.26], [2.5, 1.93]], "other_bands'_tops_eV": ["2.26", "2.26", "2.27", "2.27", "3.32 (unfinished)", "4.15 (unfinished)"], "moved_with_spin": false, "rise_in_the_cell's_pressure_from_start_to_top_GPa": 1.42}}, {"cell": 3, "solution_energy_eV": {"r²SCAN": 1.1, "PBEsol": 0.75, "RPBE": 1.07}, "barrier_eV": {"r²SCAN": 0.76, "PBEsol": 0.8, "RPBE": 0.76}, "top_over_the_element_eV": {"r²SCAN": 1.86, "PBEsol": 1.55, "RPBE": 1.84}, "end_over_start_eV": {"r²SCAN": 0.42, "PBEsol": 0.31, "RPBE": 0.35}, "log10_of_the_hop's_rate_per_s": {"100 °C": {"r²SCAN": 2.6, "PBEsol": 2.1, "RPBE": 2.6, "spread": 0.5}, "400 °C": {"r²SCAN": 7.5, "PBEsol": 7.2, "RPBE": 7.4, "spread": 0.3}}, "in_r²SCAN": {"start's_distance_from_the_void_Å": 0.1, "at_the_start": {"neighbours": {"N": {"count": 4, "shortest_Å": 2.11, "mean_Å": 2.29}, "Ta": {"count": 7, "shortest_Å": 2.61, "mean_Å": 2.87}}, "charge_e": -0.08, "volume_Å³": 15.9, "moment_μB": 0.0, "atoms_near": "N -1.05 1.83 0.09; N 1.19 -1.52 1.02; N 0.20 0.46 -2.28; N -2.28 -0.28 -1.08; Ta 0.30 -0.55 2.54; Ta 2.67 -0.67 -0.12; Ta 0.86 2.49 0.90; Ta -0.76 -1.50 -2.31; N 2.57 1.30 0.57; Ta -2.74 0.73 0.79; Ta -0.56 2.31 -1.74; N -1.23 -2.67 -0.62; N 1.60 -1.89 -1.72; N 0.30 1.51 2.60; Ta 0.75 -3.08 -0.25; N -1.43 -1.47 2.51; N 1.15 3.08 -1.07"}, "host_atoms_displaced_over_1_Å_at_the_start": {}, "rise_in_the_cell's_pressure_on_insertion_GPa": 1.49, "estimated_change_at_a_relaxed_volume_eV": {"solution_energy": -0.04, "barrier": 0.01}, "at_the_top": {"neighbours": {"N": {"count": 5, "shortest_Å": 2.31, "mean_Å": 2.4}, "Ta": {"count": 8, "shortest_Å": 2.52, "mean_Å": 3.06}}, "charge_e": 0.01, "volume_Å³": 16.2, "moment_μB": 0.0, "atoms_near": "N -0.53 2.22 -0.34; N 1.84 -1.20 0.71; N -0.74 -0.99 2.00; N -1.85 0.20 -1.61; Ta 1.07 -0.19 2.27; N -0.77 -2.22 -1.06; Ta -2.28 1.19 0.35; Ta -0.30 -1.00 -2.70; N 0.81 1.88 2.16; Ta 1.26 -2.66 -0.61; N 0.56 0.98 -2.80; Ta 3.09 -0.26 -0.61; N 1.97 -1.36 -2.11; Ta 1.33 2.94 0.48; N 2.96 1.68 0.12; N -2.11 1.42 2.40; Ta -2.75 -1.73 -1.31; Ta -0.14 2.78 -2.17"}, "moving_most_across_the_top": "the guest", "at_the_end": {"neighbours": {"N": {"count": 3, "shortest_Å": 1.94, "mean_Å": 2.13}, "Ta": {"count": 7, "shortest_Å": 2.7, "mean_Å": 2.91}}, "charge_e": -0.08, "volume_Å³": 17.3, "moment_μB": 0.0}, "jump_Å": 2.02, "neighbours_left_behind": 6, "other_atoms_that_moved_over_1_Å": [], "band": [[0.0, 0.0], [0.2, 0.17], [0.8, 0.73], [1.3, 0.34], [1.5, 0.24], [1.7, 0.44], [2.0, 0.43]], "band's_warnings": ["neb_end_point"], "other_bands'_tops_eV": ["1.48 (unfinished)", "1.88 (unfinished)", "2.04 (unfinished)"], "moved_with_spin": false, "rise_in_the_cell's_pressure_from_start_to_top_GPa": -0.19}}], "run_times": ["a search for paths on the learned potential PET-MAD-S 1.6 (118 atoms): 4,189 s on 16 vCPUs (AMD EPYC).", "r²SCAN relaxations and elastic bands in our DFT code, for a guest in a void, 19 runs (118 atoms): 40 to 119 s each on one H200.", "searches for saddles and their ends with a learned potential, and not DFT, 10 runs (118 atoms): 70 to 152 s each on one shared H100.", "searches for lower electronic states, and single points in r²SCAN, PBEsol and RPBE, in our DFT code, 9 runs (117 to 118 atoms): 40 to 141 s each on one H200.", "a search for paths on the learned potential PET-MAD-S 1.6, 3 runs (118 atoms): 1,150 to 1,622 s each on 4 vCPUs (Intel Xeon).", "r²SCAN relaxation of an element's crystal in our DFT code (1 atoms): 9 s on 8 vCPUs (AMD EPYC).", "PBEsol relaxation of an element's crystal in our DFT code (1 atoms): 7 s on 8 vCPUs (AMD EPYC).", "RPBE relaxation of an element's crystal in our DFT code (1 atoms): 9 s on 8 vCPUs (AMD EPYC).", "searches for lower electronic states, and single points in r²SCAN, PBEsol and RPBE, in our DFT code, 2 runs (117 atoms): 46 to 49 s each on one H100."]}